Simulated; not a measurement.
{"material": "amorphous In₇₂Mg₂₈ oxide", "nominal_atomic_percent": {"In": 30.51, "Mg": 11.86, "O": 57.63}, "how_its_cells_were_made": "The learned potential PET-MAD-S 1.6 cooled 6 melts of about 98 atoms (starting temperature 3200 to 3700 K) at 72 to 210 K/ps, with its pressure corrected to DFT's, to 45% of their starting temperature, and then to 300 K in a few ps. VASP, in r²SCAN+rVV10 without spin, then relaxed each glass's atoms and volume at 0 K. Springs kept the hot anions from pairing. So fast a quench leaves more disorder than a real glass has, and the composition may really crystallise or unmix.", "cell": "Number 3 of 6. One cell's values scatter about the glass's.", "atoms_in_the_cell": {"In": 30, "Mg": 11, "O": 56}, "structure": {"method": "A learned potential's quench, last relaxed in r²SCAN+rVV10 by our DFT code.", "cubic_cell_side_angstrom": 10.773, "positions_angstrom": {"In": [[1.89, 7.28, 7.16], [1.17, 1.4, 6.58], [2.98, 2.43, 3.74], [3.88, 6.6, 4.07], [7.02, 9.47, 6.73], [5.48, 10.7, 3.42], [6.23, 3.35, 3.4], [0.88, 4.91, 4.62], [1.33, 7.86, 2.1], [2.56, 0.45, 1.16], [3.94, 4.32, 6.22], [8.67, 3.22, 7.0], [0.22, 2.99, 1.56], [8.2, 3.59, 10.75], [7.31, 5.72, 5.5], [10.1, 9.42, 8.24], [8.91, 8.69, 0.25], [5.34, 1.44, 0.56], [5.67, 9.43, 10.02], [10.76, 1.44, 9.62], [7.73, 8.42, 3.21], [2.69, 9.67, 4.77], [9.08, 5.72, 2.24], [3.45, 4.72, 1.46], [3.49, 6.4, 9.66], [5.08, 1.35, 6.58], [0.29, 6.19, 10.35], [5.78, 4.05, 8.7], [7.81, 6.68, 8.63], [10.23, 8.15, 4.93]], "Mg": [[10.73, 0.03, 2.93], [3.08, 10.29, 8.35], [2.89, 2.7, 9.41], [4.78, 7.74, 7.3], [8.25, 0.76, 1.76], [8.72, 0.42, 5.31], [4.59, 8.21, 1.78], [6.29, 6.06, 0.89], [7.66, 1.1, 8.98], [0.95, 4.41, 7.45], [9.47, 2.86, 4.32]], "O": [[4.63, 5.79, 7.9], [1.3, 1.63, 2.72], [8.54, 10.64, 7.44], [1.02, 10.73, 8.18], [7.54, 4.95, 7.44], [9.8, 10.36, 10.04], [4.14, 2.93, 7.77], [2.17, 6.39, 0.68], [8.48, 9.25, 5.04], [2.68, 4.75, 3.42], [6.37, 0.18, 5.34], [7.33, 4.43, 1.9], [3.63, 0.84, 9.95], [2.22, 5.49, 6.18], [3.12, 0.31, 6.43], [3.49, 0.37, 3.54], [7.46, 8.57, 9.36], [9.08, 2.58, 8.97], [4.8, 6.15, 2.17], [1.51, 5.81, 8.74], [3.09, 8.27, 3.07], [1.22, 2.7, 8.28], [9.72, 7.41, 9.31], [0.64, 9.92, 4.6], [3.86, 4.35, 10.23], [10.01, 4.64, 0.46], [6.79, 2.2, 7.49], [7.69, 7.27, 1.43], [9.39, 1.97, 0.76], [4.99, 7.55, 10.69], [0.75, 6.92, 3.95], [4.58, 10.19, 1.22], [6.51, 1.44, 2.44], [5.72, 8.65, 3.4], [4.24, 2.8, 1.98], [1.91, 3.01, 5.44], [10.32, 4.19, 3.15], [0.04, 8.04, 6.87], [6.43, 2.68, 10.13], [3.11, 8.24, 8.54], [8.94, 9.71, 2.1], [3.48, 7.96, 5.77], [7.06, 5.31, 10.01], [1.53, 2.19, 0.13], [5.3, 5.4, 4.96], [7.76, 3.7, 4.84], [10.31, 7.26, 1.27], [9.93, 1.83, 5.99], [6.73, 7.44, 6.78], [6.97, 0.16, 10.67], [10.22, 4.62, 6.22], [1.11, 9.84, 1.54], [4.78, 2.72, 4.9], [5.23, 9.82, 7.94], [8.6, 6.67, 4.13], [9.18, 1.15, 3.51]]}}, "density": {"method": "The volume that VASP's r²SCAN+rVV10 gave after the learned potential's quench.", "known_error": "It was 4% from the measured density (root mean square) in 45 oxide glasses and dense films.", "g_per_cm3": 6.12}, "thermal_conductivity": {"method": "Calculated by the harmonic theory of Allen and Feldman, in r²SCAN+rVV10 without spin, by our plane-wave PAW DFT code. That relaxed the cell's atoms again at its volume, to 0.003 eV/Å, and found its force constants by perturbation theory, at 500 eV and Γ. They were interpolated to 4×4×4 wavevectors, with the long-ranged forces of the Born charges. A mode's diffusivity sums its couplings to the others by the heat flux, and we gave that sum's delta function a Gaussian's standard deviation of 1.1 meV, which is four spacings of the lower half of the modes. The modes have Bose–Einstein statistics, and the structure is frozen at every temperature. Anharmonicity, the long free paths of sound waves, any electrons' heat and a film's interfaces are left out.", "known_error": "It usually reads low, and it failed its check on films. For about 55 bulk oxide glasses at room temperature, it gave a median 0.8 of the measured value, and 0.65 to 1.1 for eight in ten. About a quarter of those were measured as diffusivities, which we multiplied by our own heat capacities. For 19 oxide and nitride films the median was 0.8 too, but that range was 0.5 to 1.6, and it predicted the changes between one laboratory's films no better than assuming none. In–Zn and In–Ga–Zn oxides read 0.45 to 0.75, and no oxide of Hf or Zr could be checked. Other temperatures are nearly unchecked, and the cold values can be much lower still, as Si₃N₄'s was at 100 K.", "at_300_k_w_per_m_k": 0.813, "along_x_y_and_z_at_300_k_w_per_m_k": [0.775, 0.828, 0.837], "by_temperature_w_per_m_k": {"100 K": 0.437, "150 K": 0.586, "200 K": 0.691, "250 K": 0.764, "300 K": 0.813, "400 K": 0.872, "500 K": 0.904, "600 K": 0.923}}, "dielectric_response": {"method": "Perturbation theory in r²SCAN+rVV10 by our DFT code, on a shifted 2×2×2 mesh, with the ions' part from the harmonic modes at Γ. One soft mode can dominate that part in a cell.", "known_error": "These weren't themselves checked against measurements. In 356 oxide cells both constants were a median 2% above those of a method in VASP, whose static constant erred by about 25% against measured oxides. That one was 1.6 to 1.8 times too high for five of nine films with much La or Zr, and only 0.4 to 0.6 of the four highest measured constants, those of Nb₂O₅, SrTa₂O₆, LaLuO₃ and a bismuth borate.", "electronic_dielectric_constant": 4.25, "static_dielectric_constant": 15.3, "mean_born_charges_e": {"In": 3.18, "Mg": 2.06, "O": -2.11}}, "notes_on_the_results": {"remarks": ["2 of the 6 melts showed Bragg peaks at first, and ended amorphous only when cooled again, faster."]}, "run_times": ["r²SCAN+rVV10 relaxation, perturbation theory with a field and Allen–Feldman sums in our DFT code (97 atoms): 499 s on 16 vCPUs (AMD EPYC)."]}